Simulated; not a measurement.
{"fragment": "CH2OH", "formula": "CH3O", "covered_by": "hfac*, 2 in the cell, or 1.3 a nm²", "abbreviations": {"hfac": "hexafluoroacetylacetonate, C5HO2F6"}, "face": "Rh(111)", "about": "Part of a network of reactions for the thermal atomic layer deposition of Rh on itself. The slab was cut from the crystal at rev-vdW-DF2's lattice (a = 3.811 Å), and is 6.6 Å thick, with its lowest 50% of atoms held. In rev-vdW-DF2's tests of this slab with Cl, CO and an adatom, a finer k-mesh than the energies' moved an energy of adsorption by up to 0.01 eV (0.6%), a wider cell (where the site was the same) by 0.04 eV (2.1%), and more held layers by 0.06 eV (3.0%), where the percentages are of those energies' mean size. The clean slab has no moment in rev-vdW-DF2, but r²SCAN+rVV10 has a magnetic state that is 3 meV an atom lower, which isn't used.", "method": "Plane-wave PAW DFT in our DFT code. rev-vdW-DF2 made the structures and vibrations, from starts that learned potentials proposed, and r²SCAN+rVV10, optB88-vdW and RPBE are single points on those structures. optB88-vdW is close kin to rev-vdW-DF2, so their agreement shows little. RPBE has no dispersion, so it binds large fragments too weakly, to the slab and to each other. A star marks what is adsorbed. Energies are electronic, with no zero-point energy unless they say so. PET-MAD ran with D3 dispersion. The slab is Rh100, with its lowest 50 atoms held, in a cell of 1.57 nm² by 25 Å, with a dipole correction. Its k-mesh is 2×2 shifted for structures and 3×3 for energies, which are extrapolated from a Gaussian smearing of 0.2 eV. Each energy had a search for lower electronic states. rev-vdW-DF2's also tested for a magnet, and the other methods have spin only where it found one. In a bond or a structure the slab's atoms are marked (s) and the layer's (l), and z is from the slab's highest atom under the layer alone. Atoms count as bonded within 1.22 times the sum of their covalent radii plus 0.1 Å, and hollows of different stacking aren't told apart. Wavenumbers are with the slab held still, so by the reduced mass the stretch of a bond to one of its atoms is too low, by up to about half where that atom is much the lighter. The layer is held still too, so the stretch of a heavy atom's bond to one of its light atoms can be several times too low. The layer's copies are spectators, and whatever the equation names is added to them. Every structure has that same count, which stay whole on the slab but are arranged anew, and its energy is taken against the layer alone, as its own search arranged it, which needn't be the lowest way. What is added can squeeze the spectators into the rest of a small cell, which can cost more than on a wide face at this coverage. Only a metal atom that is added, bare or in a complex, may bond to spectators, and not if one of its ligands is their like. Any other bond to one counts as another species, and so as another step. Whether such a layer would form, or last at a process's temperature, isn't tested here.", "the_layer_alone_in_rev-vdW-DF2": {"copies_by_their_bonds": {"C to 1 Rh (×3); O to 1 Rh; O to 2 Rh": 2}}, "known_errors": ["Against 9 binding energies of H, O and small molecules on Ru, Rh and Ir, derived from measurements, the mean absolute error was 0.33 eV (29% of the mean size) in rev-vdW-DF2, 0.49 (43%) in r²SCAN+rVV10, 0.33 (29%) in optB88-vdW and 0.29 (25%) in RPBE. In rev-vdW-DF2, all of them were too strong. RPBE's error is mostly that of NH₃ and two alkanes, which it binds too weakly or not at all. In rev-vdW-DF2, 7 differences between them of over 0.2 eV (0.61 on average) were 25% off, and 100% had the right sign. So rev-vdW-DF2 missed our pass mark (0.2 eV and 25%, with differences under 50% off and 85% right in sign). Trends between faces are barely tested. No measured case had a halogen, a precursor or a large ligand, or was on Mo or a compound.", "That check is of clean faces. Among spectators only two values were checked, water's binding among O on Ru and CO's barrier to burning among O on Rh (with 0.44 of a layer, against the measured 0.5), and the mean absolute error was 0.18 eV (20% of the mean size) in rev-vdW-DF2, 0.33 (37%) in r²SCAN+rVV10, 0.18 (21%) in optB88-vdW and 0.27 (30%) in RPBE. These are too few for a pass.", "A lower arrangement may exist. A fragment that is no step's reactant has seldom had such a start.", "Of 161 random states and tops on covered faces, a search twice as long from another seed found one lower by over 0.1 eV for 29 (18%), by 1.12 eV at most, and only a higher one for 25. It found one for 1 of the 2 that had none.", "In 14 random cases with no spin in the narrower cells, VASP's r²SCAN+rVV10 gave the saddles' heights over their two ends within 0.008 eV of this program's on average (1.0% of their mean size), and 0.04 eV at worst."], "search": "The learned potential PET-MAD relaxed 73 starts, and then 32 changes to the lowest. Some were set aside, as it bonded to a spectator (4 starts); it broke up (1 start). Another learned potential relaxed the lowest again. DFT relaxed 4 of the proposed structures.", "reaction": "CH4(g) + H2O(g) → CH2OH* + 1.5 H2(g)", "its_energy_eV": {"covered": {"rev-vdW-DF2": 0.56, "r²SCAN+rVV10": 0.52, "optB88-vdW": 0.49, "RPBE": 1.54, "range": "1.05 eV, 135% of their mean size (0.07 eV without RPBE)", "signs": "agree"}, "clean": {"rev-vdW-DF2": 0.9, "r²SCAN+rVV10": 0.87, "optB88-vdW": 0.87, "RPBE": 1.75}}, "rise_from_the_clean_face_eV": {"rev-vdW-DF2": -0.35, "r²SCAN+rVV10": -0.35, "optB88-vdW": -0.38, "RPBE": -0.21, "range": "0.17 eV, 53% of their mean size (0.03 eV without RPBE)", "signs": "agree"}, "in_rev-vdW-DF2": {"bonded": "C to 1 Rh; O to 1 Rh", "bonded_on_the_clean_face": "C to 1 Rh; O to 1 Rh", "bonds_to_the_slab_Å": {"C1–Rh(s)": [2.08], "O4–Rh(s)": [2.2]}, "own_bonds_Å": {"C1–H2": 1.1, "C1–H3": 1.1, "C1–O4": 1.44, "O4–H5": 1.0}, "bader_charge_e": 0.02, "bader_charges_e": {"C1": 0.31, "H2": 0.06, "H3": 0.06, "O4": -1.02, "H5": 0.61}, "work_function_eV": {"the_layer_alone": 5.93, "with_it": 5.73}, "wavenumbers_cm-1": "129 167 216 307 495 634 831 866 1105 1123 1329 1391 2942 3026 3234", "to_the_nearest_spectators_Å": ["H5–O(l) 1.76", "C1–F(l) 3.26"], "structure_Å": "C1 0.00 0.00 1.87; H2 0.31 0.96 2.32; H3 0.44 -0.87 2.39; O4 -1.44 -0.06 1.93; H5 -1.71 -1.00 2.13; Rh(s) 0.64 0.01 -0.11; Rh(s) -2.02 0.07 -0.19; O(l) -2.13 -2.59 1.50; F(l) 3.18 0.08 2.58"}, "notes": ["Some of the clean face's values are from a cell of another width."], "run_times": ["a search for a fragment's layers with the learned potential PET-MAD (184 atoms): 4,902 s on 16 vCPUs (AMD EPYC).", "anneals by molecular dynamics, and relaxations with a learned potential, and not DFT (128 atoms): 99 s on one shared H100.", "relaxations with a learned potential, and not DFT, 2 runs (128 to 133 atoms): 2 s each on one shared H100.", "rev-vdW-DF2 relaxation of a slab in our DFT code, 8 runs (128 to 133 atoms): 255 to 764 s each on 16 vCPUs (AMD EPYC, Intel Xeon).", "rev-vdW-DF2 single point on a slab in our DFT code, with a search for lower electronic states, 4 runs (128 to 133 atoms): 104 to 2,424 s each on 16 vCPUs (AMD EPYC, Intel Xeon).", "a search for a fragment's poses with the learned potential PET-MAD (105 atoms): 255 s on 16 vCPUs (Intel Xeon).", "a search for a fragment's poses among spectators with the learned potential PET-MAD (133 atoms): 456 s on 16 vCPUs (Intel Xeon).", "r²SCAN+rVV10 single point on a slab in our DFT code, with a search for lower electronic states, 2 runs (128 to 133 atoms): 508 to 762 s each on 16 vCPUs (AMD EPYC, Intel Xeon).", "optB88-vdW single point on a slab in our DFT code, with a search for lower electronic states, 2 runs (128 to 133 atoms): 548 to 579 s each on 16 vCPUs (Intel Xeon).", "RPBE single point on a slab in our DFT code, with a search for lower electronic states, 2 runs (128 to 133 atoms): 91 to 125 s each on 16 vCPUs (AMD EPYC).", "rev-vdW-DF2 force constants of an adsorbate by finite differences in our DFT code (133 atoms): 1,108 s on 16 vCPUs (AMD EPYC)."]}